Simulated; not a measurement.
{"material": "amorphous Hf₈₀Al₂₀ oxynitride with 50% N", "nominal_atomic_percent": {"Al": 7.94, "Hf": 31.75, "N": 30.16, "O": 30.16}, "how_its_cells_were_made": "The learned potential PET-MAD-S 1.6 cooled 6 melts of about 99 atoms (starting temperature 3900 to 4500 K) at 86 to 99 K/ps, with its pressure corrected to DFT's, to 45% of their starting temperature, and then to 300 K in a few ps. VASP, in r²SCAN+rVV10 without spin, then relaxed each glass's atoms and volume at 0 K. Springs kept the hot anions from pairing. So fast a quench leaves more disorder than a real glass has, and the composition may really crystallise or unmix.", "cell": "Number 6 of 6. One cell's values scatter about the glass's.", "atoms_in_the_cell": {"Al": 8, "Hf": 32, "N": 30, "O": 31}, "structure": {"method": "A learned potential's quench, last relaxed in r²SCAN+rVV10 by our DFT code.", "cubic_cell_side_angstrom": 10.811, "positions_angstrom": {"Al": [[8.91, 0.72, 5.8], [8.87, 5.36, 6.34], [7.5, 2.83, 6.29], [2.04, 4.64, 3.3], [5.75, 3.82, 9.15], [3.27, 10.64, 8.71], [2.97, 2.32, 5.04], [1.37, 7.72, 4.52]], "Hf": [[9.43, 7.21, 10.4], [8.49, 3.41, 9.18], [9.35, 8.83, 6.83], [5.41, 5.19, 6.48], [9.22, 0.01, 0.78], [3.95, 6.95, 3.36], [2.27, 6.06, 0.72], [0.7, 1.2, 2.97], [4.71, 3.28, 2.76], [8.48, 2.27, 3.22], [1.59, 10.15, 6.1], [10.18, 5.53, 3.44], [7.14, 6.69, 4.31], [9.83, 0.76, 8.66], [6.47, 1.76, 0.81], [1.29, 9.23, 0.84], [3.71, 10.31, 3.57], [6.59, 0.61, 8.46], [9.38, 8.82, 3.09], [6.79, 10.58, 3.93], [4.45, 8.49, 6.28], [10.68, 3.68, 0.93], [2.81, 2.65, 10.8], [7.59, 4.84, 1.33], [2.28, 5.34, 6.41], [6.82, 7.94, 1.55], [3.15, 2.51, 7.71], [4.5, 9.95, 0.69], [5.61, 7.11, 9.41], [0.39, 4.79, 8.91], [2.35, 7.68, 8.85], [0.26, 2.76, 5.9]], "N": [[4.46, 2.33, 1.1], [8.76, 8.71, 0.99], [0.81, 7.45, 10.44], [9.32, 2.24, 7.04], [1.61, 3.12, 4.18], [10.78, 10.12, 2.21], [2.97, 8.63, 4.65], [7.79, 0.56, 2.22], [2.02, 1.4, 6.4], [1.41, 3.75, 7.49], [3.58, 5.07, 2.35], [6.67, 3.2, 2.43], [9.47, 5.04, 10.58], [6.92, 3.58, 10.58], [1.62, 4.37, 10.48], [7.26, 8.59, 3.52], [7.29, 4.65, 5.63], [7.41, 1.52, 4.98], [2.82, 9.32, 7.49], [8.14, 1.06, 9.97], [6.69, 2.65, 7.96], [3.88, 3.78, 6.13], [8.2, 10.53, 7.44], [10.12, 1.53, 4.47], [3.68, 6.78, 10.06], [0.78, 5.17, 2.09], [6.02, 5.43, 8.36], [2.08, 6.04, 4.52], [9.17, 4.08, 2.45], [5.26, 6.83, 5.09]], "O": [[0.4, 8.46, 5.81], [7.23, 6.56, 0.04], [2.94, 9.54, 10.12], [2.26, 7.74, 1.96], [4.16, 1.66, 3.96], [10.26, 4.73, 5.38], [9.27, 4.89, 7.95], [4.55, 0.74, 7.87], [3.63, 6.62, 7.15], [5.18, 10.01, 5.08], [4.06, 3.44, 9.31], [5.37, 0.02, 2.35], [8.6, 6.58, 2.67], [10.76, 10.39, 7.27], [4.72, 8.48, 2.28], [8.91, 9.9, 4.91], [5.47, 0.43, 10.28], [1.92, 0.15, 4.18], [9.2, 7.88, 8.58], [10.79, 7.52, 3.47], [5.61, 8.48, 7.95], [10.34, 2.69, 9.61], [2.76, 10.44, 1.71], [9.93, 1.81, 1.63], [6.15, 6.15, 2.52], [2.43, 1.29, 9.35], [1.13, 6.37, 7.83], [1.51, 2.34, 1.46], [10.75, 10.48, 10.22], [8.64, 7.07, 5.8], [5.88, 8.71, 10.77]]}}, "density": {"method": "The volume that VASP's r²SCAN+rVV10 gave after the learned potential's quench.", "known_error": "It was 4% from the measured density (root mean square) in 45 oxide glasses and dense films.", "g_per_cm3": 8.99}, "thermal_conductivity": {"method": "Calculated by the harmonic theory of Allen and Feldman, in r²SCAN+rVV10 without spin, by our plane-wave PAW DFT code. That relaxed the cell's atoms again at its volume, to 0.003 eV/Å, and found its force constants by perturbation theory, at 500 eV and Γ. They were interpolated to 4×4×4 wavevectors, with the long-ranged forces of the Born charges. A mode's diffusivity sums its couplings to the others by the heat flux, and we gave that sum's delta function a Gaussian's standard deviation of 1.2 meV, which is four spacings of the lower half of the modes. The modes have Bose–Einstein statistics, and the structure is frozen at every temperature. Anharmonicity, the long free paths of sound waves, any electrons' heat and a film's interfaces are left out.", "known_error": "It usually reads low, and it failed its check on films. For about 55 bulk oxide glasses at room temperature, it gave a median 0.8 of the measured value, and 0.65 to 1.1 for eight in ten. About a quarter of those were measured as diffusivities, which we multiplied by our own heat capacities. For 19 oxide and nitride films the median was 0.8 too, but that range was 0.5 to 1.6, and it predicted the changes between one laboratory's films no better than assuming none. In–Zn and In–Ga–Zn oxides read 0.45 to 0.75, and no oxide of Hf or Zr could be checked. Other temperatures are nearly unchecked, and the cold values can be much lower still, as Si₃N₄'s was at 100 K.", "at_300_k_w_per_m_k": 0.777, "along_x_y_and_z_at_300_k_w_per_m_k": [0.751, 0.769, 0.809], "by_temperature_w_per_m_k": {"100 K": 0.374, "150 K": 0.511, "200 K": 0.624, "250 K": 0.712, "300 K": 0.777, "400 K": 0.861, "500 K": 0.909, "600 K": 0.939}}, "dielectric_response": {"method": "Perturbation theory in r²SCAN+rVV10 by our DFT code, on a shifted 2×2×2 mesh, with the ions' part from the harmonic modes at Γ. One soft mode can dominate that part in a cell.", "known_error": "These weren't themselves checked against measurements. In 356 oxide cells both constants were a median 2% above those of a method in VASP, whose static constant erred by about 25% against measured oxides. That one was 1.6 to 1.8 times too high for five of nine films with much La or Zr, and only 0.4 to 0.6 of the four highest measured constants, those of Nb₂O₅, SrTa₂O₆, LaLuO₃ and a bismuth borate.", "electronic_dielectric_constant": 5.54, "static_dielectric_constant": 24.2, "mean_born_charges_e": {"Al": 2.79, "Hf": 4.81, "N": -3.17, "O": -2.61}}, "run_times": ["r²SCAN+rVV10 relaxation, perturbation theory with a field and Allen–Feldman sums in our DFT code (101 atoms): 939 s on 16 vCPUs (AMD EPYC)."]}